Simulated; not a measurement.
{"material": "amorphous W₅₈Ta₃₇Y₅", "nominal_atomic_percent": {"Ta": 37.0, "W": 58.0, "Y": 5.0}, "how_its_cells_were_made": "The learned potential PET-MAD-S 1.6 cooled 6 melts of about 100 atoms (starting temperature 3000 to 3500 K) at 25 to 210 K/ps, with its pressure corrected to DFT's, to 45% of their starting temperature, and then to 300 K in a few ps. VASP, in r²SCAN at one k-point, without spin, then relaxed each glass's atoms and volume at 0 K. So fast a quench leaves more disorder than a real glass has, and the composition may really crystallise or unmix.", "cell": "Number 1 of 6. One cell's values scatter about the glass's.", "atoms_in_the_cell": {"Ta": 37, "W": 58, "Y": 5}, "structure": {"method": "A learned potential's quench, relaxed in r²SCAN by VASP.", "cubic_cell_side_angstrom": 12.14, "positions_angstrom": {"Ta": [[6.33, 0.09, 0.69], [7.24, 2.56, 11.49], [1.35, 2.75, 7.88], [5.27, 2.57, 2.01], [9.73, 12.08, 4.81], [3.68, 7.13, 0.69], [1.92, 0.65, 11.0], [11.77, 4.88, 6.24], [5.48, 5.97, 2.57], [7.13, 6.45, 4.92], [7.81, 10.53, 2.49], [6.4, 5.91, 7.89], [2.98, 1.4, 3.71], [9.15, 2.79, 1.28], [11.87, 4.46, 1.08], [5.5, 8.88, 3.91], [10.59, 2.24, 6.97], [8.93, 6.96, 11.82], [9.2, 5.41, 2.76], [0.25, 9.78, 1.9], [11.97, 0.64, 8.93], [5.99, 8.6, 6.65], [1.11, 7.13, 1.21], [4.41, 8.72, 10.65], [6.17, 3.8, 6.43], [1.82, 11.76, 6.34], [10.76, 7.43, 1.91], [4.78, 4.38, 12.1], [8.15, 3.19, 8.6], [7.03, 11.4, 5.44], [7.78, 1.12, 3.04], [3.77, 0.7, 8.73], [9.15, 5.97, 9.06], [10.04, 6.99, 4.84], [2.86, 7.35, 3.48], [6.96, 0.32, 9.9], [2.76, 4.66, 2.28]], "W": [[8.66, 7.7, 7.17], [0.71, 1.82, 5.44], [7.31, 3.78, 3.8], [6.15, 1.05, 7.42], [6.99, 5.17, 10.49], [8.92, 0.41, 7.78], [6.24, 7.17, 0.1], [8.97, 4.76, 6.34], [5.13, 9.58, 1.22], [0.34, 5.72, 3.58], [7.77, 10.27, 8.16], [5.5, 3.18, 9.18], [5.64, 1.68, 4.8], [9.87, 11.11, 9.88], [2.32, 9.91, 0.15], [1.89, 7.55, 10.55], [4.61, 1.67, 11.38], [8.29, 9.14, 5.07], [7.39, 4.83, 0.97], [11.5, 1.76, 0.32], [1.2, 0.15, 1.64], [9.86, 1.77, 10.28], [3.6, 2.25, 6.47], [9.66, 9.68, 0.58], [4.52, 6.52, 5.54], [5.16, 10.37, 8.52], [7.98, 7.81, 2.44], [4.44, 11.25, 10.94], [4.54, 4.17, 4.36], [0.41, 3.25, 10.67], [2.34, 2.61, 0.69], [8.16, 2.03, 5.77], [2.87, 10.44, 3.5], [8.9, 0.05, 0.07], [1.53, 5.39, 8.86], [9.61, 4.23, 11.24], [4.38, 11.44, 5.84], [10.52, 0.02, 2.12], [11.69, 8.79, 11.36], [10.21, 9.68, 3.42], [0.76, 2.63, 2.89], [0.3, 11.77, 4.05], [4.32, 5.97, 10.06], [11.11, 4.21, 8.76], [6.81, 7.88, 9.51], [9.47, 8.62, 9.75], [5.32, 11.73, 3.24], [2.02, 4.23, 5.08], [7.18, 9.84, 11.29], [3.69, 4.76, 7.5], [2.06, 5.14, 11.67], [3.04, 3.28, 9.95], [3.23, 9.08, 5.97], [3.75, 7.59, 8.2], [11.62, 6.12, 10.91], [11.74, 11.41, 11.69], [3.69, 0.03, 1.25], [2.01, 6.64, 6.21]], "Y": [[0.45, 8.71, 4.77], [10.39, 2.99, 3.99], [1.9, 10.18, 9.1], [11.84, 7.51, 8.11], [10.78, 10.38, 6.98]]}}, "density": {"method": "The volume that VASP's r²SCAN gave after the learned potential's quench.", "known_error": "Against 31 measured amorphous metals it was 3% high on average, and its root-mean-square error in a change was 9%.", "g_per_cm3": 16.5}, "resistivity": {"method": "Calculated by the Kubo–Greenwood formula, in r²SCAN without spin, by our plane-wave PAW DFT code, at 500 eV on a shifted 3×3×3 mesh. The formula's delta function is broadened to a half-width of 0.1 eV at 1/e of its height. The conductivity is averaged over the axes. The structure is VASP's relaxed one, with no thermal motion, so the temperature enters only by the Fermi function. Spin–orbit coupling, localisation beyond the cell, and a real sample's impurities, voids and surfaces are left out.", "known_error": "It narrowly missed our bar on 93 measured amorphous metals with under 40% of Mn, Fe and Co. It was about 10% low on average, and the root-mean-square error of the logarithm was 26% (32% among films), against 53% for one constant. By a split made afterwards, the 71 that are based on transition metals give 21% against 28%, with 83% of clearly different pairs in the right order, where our bar is 85%. All ten that measure over 300 µΩ cm came out at 0.4 to 0.7 of that. Only one of the 93 held nitrogen, and none was a boride or phosphide of an early transition metal.", "cautions": ["Some of these results are doubtful; see the notes after them."], "at_300_k_microohm_cm": 148.0, "at_other_broadenings_microohm_cm": {"0.05 eV": 154.0, "0.2 eV": 144.0, "0.4 eV": 138.0}, "notes_on_the_results": {"cautions": ["In this cell, Bragg reflections are stronger than in most of our glasses, and such partial order can lower the resistivity.", "In this cell, the program found no broadening at which the conductivity is level at 300 K.", "Among the checked alloys that were calculated at 100 to 200 µΩ cm, one constant did as well as this method (22%), so a small difference from another such alloy may not be real."]}}, "density_of_states": {"method": "Our sums over the same levels, in r²SCAN without spin, by our plane-wave PAW DFT code, each broadened by exp(−x²/s²) with s = 0.15 eV, and counting both spins.", "known_error": "It wasn't checked against measurements. A measured Sommerfeld coefficient is larger than the bare one, by the electrons' coupling to vibrations and spins.", "at_the_fermi_level_per_ev_and_atom": 0.77}, "run_times": ["r²SCAN ground state and Kubo–Greenwood sums in our DFT code (100 atoms): 380 s on 16 vCPUs (AMD EPYC)."]}